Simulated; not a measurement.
{"step": "HCl* → Cl* + H*", "covered_by": "Cl*, 14 in the cell, or 10.3 a nm²", "face": "C54-TiSi₂(111)", "about": "Part of a network of reactions for the thermal atomic layer deposition of TiSi2 on itself. The slab was cut from the crystal at rev-vdW-DF2's lattice (a = 4.805, b = 8.267, c = 8.541 Å), and is 6.9 Å thick, with its lowest 42% of atoms held and Si outermost. In rev-vdW-DF2 it had the lowest surface energy of 26 endings of 9 low-index faces that aren't polar, each in its smallest cell, at chemical potentials midway between those of the film's equilibria with its two neighbouring solids. In rev-vdW-DF2's tests of this slab with Cl, CO and an adatom, a finer k-mesh than the energies' moved an energy of adsorption by up to 0.01 eV (1.1%), a wider cell (where the site was the same) by 0.006 eV (0.5%), and more held layers by 0.04 eV (3.5%), where the percentages are of those energies' mean size. The film is taken to be this form of the crystal, though it may grow in another, or be amorphous.", "method": "Plane-wave PAW DFT in our DFT code. rev-vdW-DF2 made the structures and vibrations, from starts that learned potentials proposed, and r²SCAN+rVV10, optB88-vdW and RPBE are single points on those structures. optB88-vdW is close kin to rev-vdW-DF2, so their agreement shows little. RPBE has no dispersion, so it binds large fragments too weakly, to the slab and to each other. A star marks what is adsorbed. Energies are electronic, with no zero-point energy unless they say so. PET-MAD ran with D3 dispersion. The slab is Ti24Si48, with its lowest 30 atoms held, in a cell of 1.36 nm² by 22.5 Å, with a dipole correction. Its k-mesh is 2×2 shifted for structures and 3×3 for energies, which are extrapolated from a Gaussian smearing of 0.2 eV. Each energy had a search for lower electronic states. rev-vdW-DF2's also tested for a magnet, and the other methods have spin only where it found one. In a bond or a structure the slab's atoms are marked (s) and the layer's (l), and z is from the slab's highest atom under the layer alone. Atoms count as bonded within 1.22 times the sum of their covalent radii plus 0.1 Å, and hollows of different stacking aren't told apart. Wavenumbers are with the slab held still, so by the reduced mass the stretch of a bond to one of its atoms is too low, by up to about half where that atom is much the lighter. The layer is held still too, so the stretch of a heavy atom's bond to one of its light atoms can be several times too low. The layer's copies are spectators, and whatever the equation names is added to them. Every structure has that same count, which stay whole on the slab but are arranged anew, and its energy is taken against the layer alone, as its own search arranged it, which needn't be the lowest way. What is added can squeeze the spectators into the rest of a small cell, which can cost more than on a wide face at this coverage. Only a metal atom that is added, bare or in a complex, may bond to spectators, and not if one of its ligands is their like. Any other bond to one counts as another species, and so as another step. Whether such a layer would form, or last at a process's temperature, isn't tested here. Each reactant and product is at its lowest found, in a cell of its own with the whole layer.", "the_layer_alone_in_rev-vdW-DF2": {"copies_by_their_bonds": {"Cl to 1 Si and 1 Ti": 6, "Cl to 1 Si": 6, "Cl to 1 Si and 2 Ti": 2}, "it_rebuilds_the_face": "It moves atoms of the slab by up to about 1.6 Å."}, "search": "The learned potential PET-MAD began 18 scans and 40 guesses with the bonds half made, tried tops in 96 further arrangements of the spectators, and refined the lowest. DFT tried 3 of its lowest paths, and a lower one may exist. Moves between sites, of the spectators too, are taken to be faster than the step.", "known_errors": ["Against 15 barriers of small molecules on Ru, Rh, Ir and NiAl, derived from measurements (three are those of functionals that match molecular beams, one of them RPBE), the mean absolute error was 0.41 eV (46% of the mean size) in rev-vdW-DF2, 0.50 (55%) in r²SCAN+rVV10, 0.35 (39%) in optB88-vdW and 0.16 (18%) in RPBE. On average rev-vdW-DF2 put the 7 from the gas 0.56 eV (77%) too low, the 5 splittings on the surface 0.29 eV (31%) too low and the 3 recombinations 0.28 eV (22%) too high. In rev-vdW-DF2, 29 differences between them of over 0.2 eV (0.87 on average) were 58% off, and 86% had the right sign. So rev-vdW-DF2 missed our pass mark (0.2 eV and 25%, with differences under 50% off and 85% right in sign). RPBE met it. Trends between faces are barely tested. No measured case had a halogen, a precursor or a large ligand, or was on Mo or a silicide.", "That check is of clean faces. Among spectators only two values were checked, water's binding among O on Ru and CO's barrier to burning among O on Rh (with 0.44 of a layer, against the measured 0.5), and the mean absolute error was 0.18 eV (20% of the mean size) in rev-vdW-DF2, 0.33 (37%) in r²SCAN+rVV10, 0.18 (21%) in optB88-vdW and 0.27 (30%) in RPBE. These are too few for a pass.", "A lower arrangement may exist. A fragment that is no step's reactant has seldom had such a start.", "Of 161 random states and tops on covered faces, a search twice as long from another seed found one lower by over 0.1 eV for 29 (18%), by 1.12 eV at most, and only a higher one for 25. It found one for 1 of the 2 that had none.", "In 14 random cases with no spin in the narrower cells, VASP's r²SCAN+rVV10 gave the saddles' heights over their two ends within 0.008 eV of this program's on average (1.0% of their mean size), and 0.04 eV at worst."], "outcome": "The top is a saddle that was converged on DFT's forces, with a negative curvature along its mode. DFT relaxations from its two sides gave the structures before and after it. Those could stop at 0.05 eV/Å, so either may be a shelf and no true minimum. The saddle's mode hardly changes the reacting Cl–H distance, so it's mainly another motion, such as a turn, a slide or an approach to the slab.", "top_above_the_reactants_eV": {"covered": {"rev-vdW-DF2": 0.71, "optB88-vdW": 0.72, "RPBE": 1.15}, "clean": {"rev-vdW-DF2": 0.09, "r²SCAN+rVV10": 0.08, "optB88-vdW": 0.11, "RPBE": 0.22}}, "top_above_the_free_molecule_eV": {"covered": {"r²SCAN+rVV10": 0.46, "optB88-vdW": 0.46, "RPBE": 1.23, "signs": "agree"}, "clean": {"rev-vdW-DF2": -0.14, "r²SCAN+rVV10": -0.15, "optB88-vdW": -0.14, "RPBE": 0.24}}, "top_above_the_products_eV": {"covered": {"rev-vdW-DF2": 1.39, "r²SCAN+rVV10": 1.55, "optB88-vdW": 1.37, "RPBE": 1.25, "range": "0.30 eV, 22% of their mean size (0.18 eV without RPBE)"}, "clean": {"rev-vdW-DF2": 1.14, "r²SCAN+rVV10": 1.21, "optB88-vdW": 1.16, "RPBE": 1.04}}, "reaction_energy_eV": {"covered": {"r²SCAN+rVV10": -0.87, "optB88-vdW": -0.65, "RPBE": -0.1, "signs": "agree"}, "clean": {"rev-vdW-DF2": -1.05, "r²SCAN+rVV10": -1.13, "optB88-vdW": -1.04, "RPBE": -0.82}}, "rise_of_the_top_from_the_clean_face_eV": {"r²SCAN+rVV10": 0.61, "optB88-vdW": 0.61, "RPBE": 0.98, "signs": "agree"}, "rates": {"about": "By transition-state theory, at kT/h over the highest in free energy of the top and the two sides, with no tunnelling, diffusion or count of equivalent paths. Where two fragments meet, a constant is per site, and is to be multiplied by both coverages. The adsorbate's atoms vibrate harmonically on a rigid slab, with imaginary modes and those under 50 cm⁻¹ raised to that, which understates the entropy of what is loosely bound. They leave out the layer's own vibrations and the entropy of its arrangements.", "°C": [200, 300, 400], "forward": {"rev-vdW-DF2_zero_point_change_to_the_top_eV": -0.03, "rev-vdW-DF2_prefactor_over_the_top_at_300_°C_per_s": "4.2e+11", "log10_rate_constant_per_s": {"rev-vdW-DF2": [4.3, 5.6, 6.5], "r²SCAN+rVV10": [4.7, 5.9, 6.7], "optB88-vdW": [4.2, 5.5, 6.4], "RPBE": [-0.3, 1.8, 3.2], "range": [5.0, 4.1, 3.5], "range_without_RPBE": [0.5, 0.4, 0.3]}}, "backward": {"rev-vdW-DF2_zero_point_change_to_the_top_eV": -0.04, "rev-vdW-DF2_prefactor_over_the_top_at_300_°C_per_s": "2.9e+13", "log10_rate_constant_per_s": {"rev-vdW-DF2": [-1.1, 1.5, 3.4], "r²SCAN+rVV10": [-2.8, 0.1, 2.2], "optB88-vdW": [-0.9, 1.7, 3.5], "RPBE": [0.4, 2.8, 4.4], "range": [3.2, 2.7, 2.2], "range_without_RPBE": [1.9, 1.6, 1.3]}}, "from_the_gas": {"about": "Of an ideal gas that is trapped at every collision, and then either leaves or takes this step, on 15 sites a nm². It assumes a free way to where the path begins, which may be a ready hole in the layer, so the real chance may be orders of magnitude lower.", "collisions_per_site_and_s_at_10_Pa": [13000.0, 12000.0, 11000.0], "log10_chance_per_collision_if_the_way_in_is_free": {"rev-vdW-DF2": [-8.0, -6.9, -6.2], "r²SCAN+rVV10": [-7.5, -6.5, -5.9], "optB88-vdW": [-7.6, -6.6, -5.9], "RPBE": [-15.7, -13.3, -11.6], "range_without_RPBE": [0.4, 0.3]}}}, "in_rev-vdW-DF2": {"apart": {"HCl*": "it lies clear of the slab", "Cl*": "Cl to 1 Si and 1 Ti", "H*": "H to 2 Si"}, "along_the_path": {"before": {"eV_against_the_top_on_the_structures_mesh": -0.11, "parting_Cl1–H2_Å": 1.38, "bonded": "Cl to 1 Ti"}, "top": {"eV_against_the_top_on_the_structures_mesh": 0.0, "parting_Cl1–H2_Å": 1.34, "bonded": "Cl to 1 Ti"}, "after": {"eV_against_the_top_on_the_structures_mesh": -1.48, "parting_Cl1–H2_Å": 2.45, "bonded": "Cl to 1 Si and 1 Ti; H to 1 Si and 1 Ti"}}, "at_the_top": {"bonds_to_the_slab_Å": {"Cl1–Ti(s)": [2.7]}, "own_bonds_Å": {"Cl1–H2": 1.34}, "bader_charge_e": -0.05, "bader_charges_e": {"Cl1": -0.36, "H2": 0.31}, "work_function_eV": {"the_layer_alone": 5.62, "with_it": 5.46}, "wavenumbers_cm-1": "485i 128 143 155 358 2231", "to_the_nearest_spectators_Å": ["H2–Cl(l) 2.42", "Cl1–Cl(l) 3.19", "Cl1–Cl(l) 3.31"], "structure_Å": "Cl1 0.00 0.00 1.02; H2 -0.80 -1.07 1.00; Ti(s) 0.04 -0.81 -1.55; Cl(l) -3.12 -1.47 1.56; Cl(l) 1.84 2.56 0.50; Cl(l) 1.24 -3.00 1.68"}}, "doubts": ["Some of these results are doubtful; see the notes after them."], "notes_on_the_results": {"doubts": ["HCl*, with the layer, moves an atom of the slab by about 2.01 Å, so it doesn't simply lie on the face as that was cut.", "In rev-vdW-DF2 2 of 4 starts of HCl* didn't stay as they were. The lowest of those moved an atom of the surface by 2.2 Å, 0.10 eV below the given state, which may be short-lived.", "Cl*, with the layer, moves an atom of the slab by about 2.07 Å, so it doesn't simply lie on the face as that was cut.", "H*, with the layer, moves an atom of the slab by about 2.08 Å, so it doesn't simply lie on the face as that was cut.", "In rev-vdW-DF2 1 of 4 starts of H* didn't stay as they were. The lowest of those moved an atom of the surface by 2.3 Å, 0.01 eV below the given state, which may be short-lived.", "The top, with the layer, moves an atom of the slab by about 2.17 Å, so it doesn't simply lie on the face as that was cut.", "The top is taken against the reactant's rearranged layer too."]}, "run_times": ["a search for a fragment's layers with the learned potential PET-MAD (96 atoms): 2,036 s on 16 vCPUs (AMD EPYC).", "anneals by molecular dynamics, and relaxations with a learned potential, and not DFT (86 atoms): 77 s on one shared H100.", "relaxations with a learned potential, and not DFT (86 atoms): 2 s on one shared H100.", "rev-vdW-DF2 relaxation of a slab in our DFT code, 5 runs (86 atoms): 74 to 149 s each on 16 vCPUs (AMD EPYC).", "rev-vdW-DF2 single point on a slab in our DFT code, with a search for lower electronic states, 5 runs (86 to 88 atoms): 45 to 815 s each on 16 vCPUs (AMD EPYC, Intel Xeon).", "a search for a fragment's poses with the learned potential PET-MAD (74 atoms): 150 s on 16 vCPUs (AMD EPYC).", "a search for a step's saddles with the learned potential PET-MAD, 2 runs (74 to 88 atoms): 1,334 to 2,744 s each on 16 vCPUs (AMD EPYC).", "a search for a fragment's poses among spectators with the learned potential PET-MAD (88 atoms): 462 s on 16 vCPUs (Intel Xeon).", "rev-vdW-DF2 search for a saddle and its ends in our DFT code, with the learned potential PET-MAD choosing the steps (88 atoms): 713 s on 16 vCPUs (AMD EPYC).", "r²SCAN+rVV10 single point on a slab in our DFT code, with a search for lower electronic states, 3 runs (86 to 88 atoms): 122 to 369 s each on 16 vCPUs (AMD EPYC, Intel Xeon).", "optB88-vdW single point on a slab in our DFT code, with a search for lower electronic states, 3 runs (86 to 88 atoms): 46 to 67 s each on 16 vCPUs (AMD EPYC, Intel Xeon).", "RPBE single point on a slab in our DFT code, with a search for lower electronic states, 3 runs (86 to 88 atoms): 23 to 68 s each on 16 vCPUs (AMD EPYC, Intel Xeon).", "rev-vdW-DF2 force constants of an adsorbate by finite differences in our DFT code (88 atoms): 158 s on 16 vCPUs (AMD EPYC)."]}